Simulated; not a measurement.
{"formula": "Ta4Nb2W5", "space_group": "P-1", "property": "Bader charges", "method": {"name": "r²SCAN, with Bader's analysis of the density", "program": "our DFT code", "known_error": "In our tests on over 100 crystals, our DFT code's and VASP's mean charges of an element differed by 0.01 e in the median, and by about 0.3 e at most, in perchlorates, where our DFT code's match a calculation with all the electrons."}, "notes": ["A Bader charge is not an oxidation state: in a salt it's usually smaller, and in an alloy it also counts how the atoms share the space.", "Our own script averages the atoms' charges, and gives any maximum of the density on a bond between two like atoms of a non-metal or metalloid to those atoms.", "Electrons between the atoms, as in an electride, count as an atom's unless the density has a maximum there.", "The values leave out spin–orbit coupling."], "values": {"mean_charges_e": {"Ta": 0.35, "Nb": 0.51, "W": -0.48}, "mean_basin_volumes_Å3": {"Ta": 16.0, "Nb": 15.0, "W": 18.4}}, "structure": {"cell": {"a": 2.82, "b": 7.023, "c": 9.526, "alpha": 92.21, "beta": 95.35, "gamma": 97.87}, "sites": [["Ta", "2i", 0.1777, 0.6411, 0.9068], ["Ta", "2i", 0.3639, 0.2701, 0.8168], ["Nb", "2i", 0.0952, 0.8173, 0.4551], ["W", "1a", 0, 0, 0], ["W", "2i", 0.2763, 0.4529, 0.3653], ["W", "2i", 0.4485, 0.0937, 0.272]], "relaxed_in": "r²SCAN", "starting_structure": "a calculated one from the Alexandria database"}, "ground_state": {"method": "r²SCAN", "program": "our DFT code", "energy_above_hull_meV_per_atom": 46, "magnetic_order": "none"}, "run_times": {"this_property": ["Our DFT code, r²SCAN single point with Bader charges (11 atoms, 510 k-points): 34 s on 16 vCPUs (AMD EPYC)."]}}